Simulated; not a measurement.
{"formula": "PtSnSe", "space_group": "Pca2_1", "property": "electric field gradients and quadrupole couplings", "method": {"name": "r²SCAN", "program": "dft", "known_error": "In our tests on 74 crystals, 83 quadrupole couplings of various elements lay typically 10% from the measured ones, and within 25% four times in five, though small ones can be far off."}, "notes": ["The gradients are for atoms at rest. Vzz is the tensor's principal value of largest size.", "Spin–orbit coupling is left out, which can move the gradients at and beside Pt and Sn. In our tests it moved some heavy elements' by next to nothing, and Bi's in Bi₂Se₃ by over half."], "caution": "The crystal's structure or ground state is in some doubt; see the notes after the results.", "values": {"sites": {"Pt": {"Vzz_1e21_V_per_m2": null}, "Sn": {"Vzz_1e21_V_per_m2": 20.6, "asymmetry": 0.04}, "Se": {"Vzz_1e21_V_per_m2": -4.35, "asymmetry": 0.36, "Vzz_axis": "towards a neighbouring Sn"}}}, "structure": {"cell": {"a": 6.319, "b": 6.335, "c": 6.297}, "sites": [["Pt", "4a", 0.0009, 0.2457, 0], ["Sn", "4a", 0.1207, 0.6276, 0.1201], ["Se", "4a", 0.1223, 0.1286, 0.3783]], "relaxed_in": "r²SCAN", "starting_structure": "a calculated one from the Materials Cloud three-dimensional crystals database, as copied in the data set Massive Atomic Diversity"}, "ground_state": {"method": "r²SCAN", "program": "dft", "energy_above_hull_meV_per_atom": 0, "magnetic_order": "none"}, "notes_on_the_results": {"notes": ["In 10²¹ V/m², Vzz comes out as +2.77 (asymmetry 0.62) at Pt. That isn't given as a value, since it's what is left of large parts that cancel, on which our codes have disagreed.", "By Löwdin's projections, Se's p orbital along the axis of Vzz holds 1.45 electrons, and the two across it 1.51 each on average. These counts move charge from anions to cations, so they compare only between sites with like neighbours, and to about 0.03 electron. In our tests an imbalance of under 0.2 electron followed the gradient poorly.", "The remaining notes are on the crystal's structure and ground state.", "In r²SCAN, a gap as narrow as this crystal's is often half the real one, or less."]}, "run_times": {"this_property": ["r²SCAN single point with electric field gradients (12 atoms, 150 k-points): 22 s on 4 vCPUs (AMD EPYC).", "r²SCAN single point (12 atoms, 150 k-points): 32 s on 4 vCPUs (AMD EPYC).", "Together these used 3.6 vCPU-minutes."]}}